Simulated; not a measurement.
{"formula": "Cu2Al2SeS3", "space_group": "C2", "property": "large polarons", "method": {"name": "r²SCAN, by Fröhlich's model and Feynman's solution of it, from the band masses, the Born charges and the vibrations at Γ", "program": "dft", "known_error": "In our tests on six simple semiconductors and halides, the electrons' coupling lay within 20% of the value that follows from measurements in five (listed by Devreese, arXiv:cond-mat/0004497) and was half of it in CuCl (whose measured phonon we took from memory), and holes, edges of d or f bands and compounds of Pb, Bi or Po weren't tested."}, "notes": ["Spin–orbit coupling is left out. Where an edge is made of the levels of Se, other than s levels, it can change that carrier's mass severalfold, and the other values change with the mass.", "Masses are in electron masses, at the polar phonons' energy from each band edge, and α is the Fröhlich coupling. The model leaves out short-range forces, which can trap a carrier whatever its α.", "The remaining notes are on the crystal's structure and ground state.", "r²SCAN puts Cu's and Ag's filled d levels too high, so such a compound's gap is typically 0.6 to 1.1 eV too narrow, and can close."], "values": {"electron_frohlich_coupling": 0.324, "electron_polaron_binding_meV": 16, "electron_polaron_mass_m_e": 0.29, "hole_frohlich_coupling": 0.646, "hole_polaron_binding_meV": 33, "hole_polaron_mass_m_e": 1.2, "mean_longitudinal_polar_phonon_meV": 50}, "structure": {"cell": {"a": 11.871, "b": 5.365, "c": 5.37, "beta": 116.58}, "sites": [["Cu", "4c", 0.1321, 0, 0.8675], ["Al", "4c", 0.1274, 0.5206, 0.3838], ["Se", "2a", 0, 0.2625, 0], ["S", "2b", 0, 0.7577, 0.5], ["S", "4c", 0.2501, 0.2653, 0.7412]], "relaxed_in": "r²SCAN", "starting_structure": "a calculated one from the Open Quantum Materials Database"}, "ground_state": {"method": "r²SCAN", "program": "dft", "energy_above_hull_meV_per_atom": 5, "magnetic_order": "none"}, "notes_on_the_results": {"notes": ["ε∞ is 6.24 and ε₀ is 8.19, and 1/ε∞ − 1/ε₀, as a mean over directions, is 0.0381. The longitudinal polar modes that screen most lie between 34 and 60 meV.", "Electrons, at Γ: the conductivity mass is 0.27, and α uses ⟨√m⟩² = 0.26. Summed over the polar modes, α is 0.32, and with a mean phonon of 50 meV the length √(ħ/2mω) is 17.0 Å. The polaron is bound by 16.4 meV, and its mass is 0.29.", "Holes, at Γ: the conductivity mass is 1.1, and α uses ⟨√m⟩² = 1.1. Summed over the polar modes, α is 0.65, and with a mean phonon of 51 meV the length √(ħ/2mω) is 8.5 Å. The polaron is bound by 32.9 meV, and its mass is 1.2. With the band's anisotropy, the coupling adds to the polaron's mass, to first order, as α = 0.77 would in a round band. By direction and band, the masses run from about 0.39 to 2.7 or more, so one mass stands for them only roughly.", "Each band within 0.12 eV of an edge is calculated out to 0.4 Å⁻¹ from it, and interpolated smoothly between the calculated directions. The conductivity mass is from the carriers' mean squared speed in those bands, by Boltzmann's weights. Their kT is set to two fifths of the phonons' energy, so that a parabolic band's current would be carried at that energy.", "For the coupling and the range of masses, a band is taken as a parabola in each direction, which understates α and the polaron's mass where it flattens further out. Where it doesn't reach the phonons' energy, the parabola is fitted where it comes nearest to that, and is rough. In the coupling, a split-off band counts by its Boltzmann factor at 300 K, or is left out if it's over 0.04 eV away and flat in some direction. A polaron's mass is the conductivity mass times the factor that Feynman's whole solution gives for the ellipsoid that best fits its band."]}, "run_times": {"this_property": ["r²SCAN DFPT Γ-point phonons, permittivity and Born charges with their ground state (8 atoms, 96 k-points, 192-point k-mesh for the field's response in a reduced basis): 3.0 min on 16 vCPUs (AMD EPYC).", "r²SCAN single point with band energies, 2 runs (8 atoms, 60 k-points): 5 s (bands at 5 k-points) and 14 s (bands at 105 k-points) on 4 vCPUs (AMD EPYC).", "Together these used 50 vCPU-minutes."]}}